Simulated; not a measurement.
{"formula": "TlCeTeS", "space_group": "R3m", "property": "Bader charges", "method": {"name": "r²SCAN+rVV10, with Bader's analysis of the density", "program": "our DFT code", "known_error": "In our tests on over 100 crystals, our DFT code's and VASP's mean charges of an element differed by 0.01 e in the median, and by about 0.3 e at most, in perchlorates, where our DFT code's match a calculation with all the electrons."}, "notes": ["A Bader charge is not an oxidation state: in a salt it's usually smaller, and in an alloy it also counts how the atoms share the space.", "Our own script averages the atoms' charges, and gives any maximum of the density on a bond between two like atoms of a non-metal or metalloid to those atoms.", "The values leave out spin–orbit coupling.", "The remaining notes are on the crystal's structure and ground state.", "r²SCAN leaves the 4f electron of trivalent Ce at the Fermi level, which can make an insulator a metal. A partly filled 4f shell has several states in r²SCAN, and a calculation can end in one that is up to 0.1 eV per atom above the lowest.", "r²SCAN+rVV10 can choose the wrong magnetic order, or give one to a crystal that really has none."], "caution": "The crystal's structure or ground state is in some doubt; see the notes after the results.", "structure": {"cell": {"a": 4.393, "c": 23.112}, "sites": [["Tl", "3a", 0, 0, 0], ["Ce", "3a", 0, 0, 0.488], ["Te", "3a", 0, 0, 0.2399], ["S", "3a", 0, 0, 0.7649]], "relaxed_in": "r²SCAN+rVV10", "starting_structure": "a calculated one from the Open Quantum Materials Database"}, "values": {"mean_charges_e": {"Tl": 0.51, "Ce": 1.78, "Te": -1.04, "S": -1.25}, "mean_basin_volumes_Å3": {"Tl": 32.3, "Ce": 21.9, "Te": 42.2, "S": 32.3}}, "ground_state": {"method": "r²SCAN+rVV10", "program": "our DFT code", "energy_above_hull_meV_per_atom": 61, "magnetic_order": "antiferromagnetic", "kind_of_order_is_decided_in_this_method": false}, "notes_on_the_results": {"notes": ["The remaining notes are on the crystal's structure and ground state.", "The magnetic order is undecided, since the states that were compared may fill their orbitals differently.", "Beside the open 4f shell of trivalent Ce, the gap in r²SCAN+rVV10 usually opens at the 4f levels, and one of this size was typically a third of HSE06's in our tests."]}, "run_times": {"this_property": ["Our DFT code, r²SCAN+rVV10 single point with Bader charges (8 atoms, 169 k-points, spin-polarised): 2.1 min on 4 vCPUs (Intel Xeon)."]}}